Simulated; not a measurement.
{"formula": "Mg6NiO8", "space_group": "Fm-3m", "property": "electronic permittivity and Born charges", "method": {"name": "HSE06 perturbation theory, with the ions held, on the structure from r²SCAN+U (U = 2.4 eV on Ni)", "program": "dft", "known_error": "In our tests of HSE06 on 19 crystals without moments, the electronic permittivity was typically 2% from the measured one, and at worst 35% too low."}, "notes": ["The indices and the reflectance, at normal incidence, hold well below the gap and above the vibrations, and the polarisability is by Clausius and Mossotti's relation.", "Tensors have x along a and y in the plane of a and b, and a Born tensor is that of the atom at its site's listed position, with a row for each direction of the field. An element's sites are numbered in the structure's order.", "The structure's stability wasn't tested in HSE06.", "The remaining notes are on the crystal's structure and ground state.", "In a compound of low-spin Fe, Co or Ni without moments, the gap in r²SCAN+U can be too wide as well as too narrow."], "values": {"electronic_permittivity": 3.53, "refractive_index": 1.88, "principal_refractive_indices": [1.878, 1.878, 1.878], "birefringence": 0.0, "reflectance_below_the_gap": 0.093, "electronic_polarisability_Å3_per_formula_unit": 15.8, "electronic_permittivity_tensor": [[3.53, 0, 0], [0, 3.53, 0], [0, 0, 3.53]], "born_charges_e": [{"site": "Mg", "mean": 1.97, "tensor": [[2.04, 0, 0], [0, 1.93, 0.99], [0, 0.99, 1.93]]}, {"site": "Ni", "mean": 1.81}, {"site": "O1", "mean": -1.9}, {"site": "O2", "mean": -1.64, "tensor": [[-2.14, 0, 0], [0, -1.38, 0], [0, 0, -1.38]]}]}, "structure": {"cell": {"a": 8.328}, "sites": [["Mg", "24d", 0, 0.25, 0.25], ["Ni", "4a", 0, 0, 0], ["O", "8c", 0.25, 0.25, 0.25], ["O", "24e", 0.2275, 0, 0]], "relaxed_in": "r²SCAN+U (U = 2.4 eV on Ni)", "starting_structure": "a calculated one from the Alexandria database"}, "ground_state": {"method": "r²SCAN+U", "program": "dft", "energy_above_hull_meV_per_atom": 0, "magnetic_order": "none"}, "run_times": {"this_property": ["HSE06 single point (15 atoms, 3×3×3 k-mesh): 24 s on 16 vCPUs (Intel Xeon).", "HSE06 DFPT permittivity and Born charges with their ground state (15 atoms, 3×3×3 k-mesh): 31 s on 16 vCPUs (AMD EPYC).", "Together these used 15 vCPU-minutes."]}}